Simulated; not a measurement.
{"formula": "Ag8GeS6", "space_group": "Pna2_1", "property": "point defect", "of": {"defect": "Ag vacancy", "site": ["Ag", "4a", 0.0137, 0.0175, 0]}, "method": {"name": "HSE06 supercell at one k-point, with the atoms held where r²SCAN left them after a search in PBEsol, and corrected for its size", "program": "VASP 6.6.1, with our DFT code for the band gap and the permittivities, and pydefect 0.10.1 for the correction"}, "notes": ["Only the nearest neighbours are listed, so longer bonds may be left out.", "The remaining notes are on the crystal's structure and ground state.", "r²SCAN puts Cu's and Ag's filled d levels too high, so such a compound's gap is typically 0.6 to 1.1 eV too narrow, and can close."], "caution": "Some of these results are doubtful; see the notes after them.", "values": {"host_band_gap_eV": 1.53, "stable_charges": [0, -1], "transition_levels": [{"charges": "0/-1", "above_valence_band_eV": null, "below_conduction_band_eV": null}]}, "structure": {"cell": {"a": 15.187, "b": 7.489, "c": 10.618}, "sites": [["Ag", "4a", 0.0137, 0.0175, 0], ["Ag", "4a", 0.059, 0.2337, 0.2236], ["Ag", "4a", 0.0683, 0.5725, 0.9048], ["Ag", "4a", 0.0911, 0.6064, 0.5825], ["Ag", "4a", 0.1324, 0.2698, 0.7582], ["Ag", "4a", 0.2234, 0.0057, 0.9714], ["Ag", "4a", 0.2305, 0.8765, 0.5755], ["Ag", "4a", 0.2407, 0.6353, 0.7945], ["Ge", "4a", 0.1234, 0.7317, 0.2372], ["S", "4a", 0.004, 0.7274, 0.1164], ["S", "4a", 0.1139, 0.8259, 0.7549], ["S", "4a", 0.1204, 0.2709, -0.0056], ["S", "4a", 0.1217, 0.4942, 0.3631], ["S", "4a", 0.1276, 0.9727, 0.3612], ["S", "4a", 0.2402, 0.7286, 0.1125]], "relaxed_in": "r²SCAN", "starting_structure": "a measured one from the Crystallography Open Database"}, "ground_state": {"method": "r²SCAN", "program": "our DFT code", "energy_above_hull_meV_per_atom": 0, "magnetic_order": "none"}, "notes_on_the_results": {"notes": ["Charges from +1 to −1 were calculated, in a supercell of 120 atoms whose images lie 13.0 Å apart. There, at one mean-value k-point, away from Γ, VASP relaxed 15 defect structures with PBEsol, and then, with r²SCAN, the best at each charge that the defect held. A relaxation stops, often at its first step in the second functional, once it is predicted to gain under 4 meV more in the first or 8 meV in the second, and that gain is counted. One that runs out of steps may have up to 50 meV left. The size correction (after Kumagai and Oba) uses a static permittivity taken as 13.6 to 17.6 by axis. In our DFT code's perturbation theory with r²SCAN a polar vibration is too near zero in frequency to fix the permittivity, and that vibration is taken as real and very soft. Of three sites it is on the one that is lowest at a charge of −1, by 0.01 and 0.10 eV in PBEsol. Its other charges were started only there, and on another site its levels may differ. Of the eight sites that Ag has, only three were calculated.", "VASP then ran HSE06 on three of the defect's structures and on the perfect cell, with the atoms held. Those are the states that were stable in r²SCAN or might become so, and the hybrid hasn't tested any other charge. The valence-band top is the perfect cell's highest level, moved by r²SCAN's step from its k-point to the true top, and the gap of 1.5 eV is HSE06's by our DFT code.", "A carrier is widely spread in the hybrid. In so small a cell its exchange with itself and the size correction then make its level too deep, so that isn't settled. In our tests such acceptors came out 0.15 to 0.35 eV deeper than measured.", "As the Fermi level rises through the gap, the defect's charge goes from 0 to −1. (0/−1) isn't settled, and came out 0.15 eV above the valence-band top and 1.39 eV below the conduction-band bottom. No positive state was found to be stable in the gap (though +1 misses by under 0.01 eV).", "Counting from the valence-band top, the study from r²SCAN's energies, in the same gap, has (0/−1) shallow, about 0.059 eV from the valence-band top by a hydrogen-like model.", "At a charge of −1, one Ag atom nearby moves 2.2 Å, to lie between two empty sites, and then has 4 S at 2.49 to 2.95 Å and 1 Ag at 2.88 Å. At a charge of 0, with one unpaired electron, one Ag atom nearby moves 2.1 Å, to lie between two empty sites, and then has 3 S at 2.48 to 2.58 Å and 1 Ag at 2.87 Å.", "At a charge of 0 a carrier has a wide orbital, which in so small a cell gains up to 0.05 eV too much by exchange with itself, so it may be bound that much less."], "on_the_method": {"known_error": "This sort of defect wasn't checked systematically, but donors' levels deeper than 0.1 eV were 0.3 eV from measured ones on average, and anion vacancies' 0.5 eV."}}, "run_times": {"this_property": ["Our DFT code, r²SCAN single point (60 atoms, 12 k-points): 22 s on 16 vCPUs (AMD EPYC).", "Our DFT code, HSE06 single point (60 atoms, 4 k-points): 5.1 min on 32 vCPUs (AMD EPYC).", "Our DFT code, r²SCAN single point with band energies (60 atoms, 16 k-points, bands at 4 k-points): 32 s on 16 vCPUs (AMD EPYC).", "Our DFT code, r²SCAN DFPT Γ-point phonons, permittivity and Born charges with their ground state (60 atoms, 24 k-points, 90-point k-mesh for the density and further k-points of its own for the field's response): 20 min on 32 vCPUs (AMD EPYC).", "pydefect, finite-size charge corrections, 16 runs: 2 to 4 s each on 4 vCPUs, summing to 42 s.", "Its runs, timed or not, include those on the perfect crystal, and the semilocal search for the defect's structures."]}}